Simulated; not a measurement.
{"formula": "Y8As3NSe4", "space_group": "R-3m", "property": "electric field gradients and quadrupole couplings", "method": {"name": "r²SCAN", "program": "dft", "known_error": "In our tests on 74 crystals, 83 quadrupole couplings of various elements lay typically 10% from the measured ones, and within 25% four times in five, though small ones can be far off."}, "notes": ["The gradients are for atoms at rest. Vzz is the tensor's principal value of largest size. A coupling is the size of eQVzz/h, for the isotope's tabulated quadrupole moment Q (Stone, IAEA, INDC(NDS)-0833, 2021). A site's number counts its element's sites in the structure's order."], "caution": "Some of these results are doubtful; see the notes after them.", "values": {"sites": {"Y1": {"Vzz_1e21_V_per_m2": 0.62, "asymmetry": 0.0}, "Y2": {"Vzz_1e21_V_per_m2": 2.31, "asymmetry": 0.17}, "As": {"Vzz_1e21_V_per_m2": -1.7, "asymmetry": 0.63, "Vzz_axis": "at 46° to its shortest bond (to Y)", "isotope": "75As", "quadrupole_coupling_size_MHz": 12.8, "highest_NQR_line_MHz": 6.82}, "N": {"Vzz_1e21_V_per_m2": 0.44, "asymmetry": 0.0, "isotope": "14N", "quadrupole_coupling_size_MHz": 0.216, "highest_NQR_line_MHz": 0.162}, "Se1": {"Vzz_1e21_V_per_m2": -0.8, "asymmetry": 0.0}, "Se2": {"Vzz_1e21_V_per_m2": 3.77, "asymmetry": 0.47}}}, "structure": {"cell": {"a": 8.014, "c": 19.927}, "sites": [["Y", "6c", 0, 0, 0.246], ["Y", "18h", 0.154, 0.846, 0.5735], ["As", "9d", 0.5, 0, 0.5], ["N", "3b", 0, 0, 0.5], ["Se", "3a", 0, 0, 0], ["Se", "9e", 0.5, 0, 0]], "relaxed_in": "r²SCAN", "starting_structure": "a calculated one from the Alexandria database"}, "ground_state": {"method": "r²SCAN", "program": "dft", "energy_above_hull_meV_per_atom": 73, "magnetic_order": "none"}, "notes_on_the_results": {"notes": ["By Löwdin's projections, As's p orbital along the axis of Vzz holds 1.36 electrons, and the two across it 1.35 each on average. These counts move charge from anions to cations, so they compare only between sites with like neighbours, and to about 0.03 electron. In our tests an imbalance of under 0.2 electron followed the gradient poorly.", "At Y1, Y2, N, Se1 and Se2, a coarser mesh of k-points may change the gradient by up to a quarter, or by 0.04 × 10²¹ V/m² where it is small."]}, "run_times": {"this_property": ["r²SCAN single point with electric field gradients (16 atoms, 8×8×8 k-mesh): 33 s on 16 vCPUs (Intel Xeon).", "r²SCAN single point with electric field gradients (16 atoms, 6×6×6 k-mesh): 58 s on 4 vCPUs (Intel Xeon).", "r²SCAN single point (16 atoms, 700 k-points): 45 s on 16 vCPUs (Intel Xeon).", "Together these used 25 vCPU-minutes."]}}